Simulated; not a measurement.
{"formula": "TaMoS4", "space_group": "Pm", "property": "band gap", "method": {"name": "HSE06, without phonons or spin–orbit coupling", "program": "dft", "known_error": "We have no test on such magnets, and in our tests on 44 magnetic insulators of 3d metals HSE06 missed the measured gap by 0.7 eV on average."}, "notes": ["Whether the gap is direct is judged in the zone of the magnetic cell, which is twice as large as the crystal's primitive cell and folds its bands.", "HSE06 with spin–orbit coupling isn't set up here for magnets.", "Spin–orbit coupling, which is left out, may change this gap.", "An atomic sphere holds only a third to three quarters of a 4d or 5d ion's spin.", "The remaining notes are on the crystal's structure and ground state.", "The ground state's two gaps alone don't show whether spin–orbit coupling has inverted the bands.", "r²SCAN+rVV10 can choose the wrong magnetic order, or give one to a crystal that really has none."], "caution": "Some of these results are doubtful; see the notes after them.", "structure": {"cell": {"a": 5.655, "b": 3.263, "c": 6.372, "beta": 107.36}, "sites": [["Ta", "1a", 0, 0, 0], ["Mo", "1b", 0.4906, 0.5, 0.9996], ["S", "1a", 0.5739, 0, 0.7491], ["S", "1a", 0.7422, 0, 0.25], ["S", "1b", 0.0772, 0.5, 0.7425], ["S", "1b", 0.2501, 0.5, 0.2564]], "relaxed_in": "r²SCAN+rVV10", "starting_structure": "a calculated one from the Materials Project"}, "values": {"band_gap_eV": 0.6, "gap_type": "indirect", "least_direct_gap_eV": 0.74, "band_gap_with_spin_orbit_eV": null, "sizes_of_the_largest_moments_within_atomic_spheres_μB": {"Mo": 0.38}}, "ground_state": {"method": "r²SCAN+rVV10", "program": "dft", "energy_above_hull_meV_per_atom": 8, "band_gap_eV": 0.14, "band_gap_with_spin_orbit_eV": 0.08, "magnetic_order": "antiferromagnetic"}, "notes_on_the_results": {"notes": ["HSE06 can hold up moments and open a false gap in a compound of a 4d or 5d metal that is really a metal, as many ruthenates and molybdates are."]}, "run_times": {"this_property": ["HSE06 single point with band energies, 4 runs (12 atoms, 36 k-points, spin-polarised): from 64 s (bands at 7 k-points) to 98 s (bands at 17 k-points) on 16 vCPUs (AMD EPYC), summing to 5.7 min.", "PBEsol+U single point, 2 runs (12 atoms, 16 k-points, spin-polarised): 10 to 11 s each on 4 vCPUs (AMD EPYC).", "PBEsol+U search for the lowest filling of the orbitals (12 atoms, 16 k-points, spin-polarised, light settings): 19 s on 4 vCPUs (AMD EPYC).", "HSE06 single point with band energies (12 atoms, 36 k-points, bands at 7 k-points, spin-polarised): 4.0 min on 16 vCPUs (AMD EPYC).", "Together these used 2.6 vCPU-hours."]}}